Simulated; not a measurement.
{"series": "Adatoms on Al(111) under 1.5% of biaxial tension", "what_changes": "the adatom", "about": "These values are gathered from the members' own records, and the series may have further members that aren't given here. A pair of members is compared in the methods that have both. The methods disagree on it if two put it in opposite orders, each by more than any stated margin, and it's otherwise too close to tell if one is within that margin. Signs are counted likewise. A percentage is null where the mean size is within the margin. Agreement between methods doesn't show that they're right.", "quantities": [{"quantity": "barrier for hopping, in the easiest direction, in eV", "methods_and_checks": ["Plane-wave PAW in the DFT code. Sites and paths were searched on a learned potential that was corrected to each member's first method, and were converged in every semilocal one, while any hybrid's values are single points. A barrier for hopping is the highest saddle on the lowest route that was found from the adatom's lowest site to a copy of it, less that site's energy. On flat faces, mostly of metals, r²SCAN+rVV10's barriers have a median error of 26% against 87 measurements, which misses our mark of 20%. No strained, capped, alloyed or partly covered metal was among them."], "members": [{"member": "Al", "r²SCAN+rVV10": 0.055, "PBEsol": 0.039, "RPBE": 0.041}, {"member": "Ti", "r²SCAN+rVV10": 0.168, "PBEsol": 0.185, "RPBE": 0.188}, {"member": "Mn", "r²SCAN+rVV10": 0.044, "PBEsol": 0.05, "RPBE": 0.039}, {"member": "Co", "note": "Its own record lists a doubt, and the adatom is only metastable on the surface. A rearranged structure has an adsorption energy of -4.87 eV in r²SCAN+rVV10.", "r²SCAN+rVV10": 0.152, "PBEsol": 0.484, "RPBE": 0.329}, {"member": "Ni", "r²SCAN+rVV10": 0.092, "PBEsol": 0.128, "RPBE": 0.087}, {"member": "Cu", "r²SCAN+rVV10": 0.031, "PBEsol": 0.034, "RPBE": 0.033}, {"member": "Mo", "note": "Its own record lists a doubt.", "r²SCAN+rVV10": 0.113, "PBEsol": 0.486, "RPBE": 0.429}, {"member": "Ag", "r²SCAN+rVV10": 0.079, "PBEsol": 0.061, "RPBE": 0.073}, {"member": "Ta", "note": "Its own record lists a doubt, and the adatom is only metastable on the surface. A rearranged structure has an adsorption energy of -7.56 eV in r²SCAN+rVV10.", "r²SCAN+rVV10": 0.227, "PBEsol": 0.249, "RPBE": 0.248}, {"member": "W", "r²SCAN+rVV10": 0.368, "PBEsol": 0.544, "RPBE": 0.5}, {"member": "Ir", "note": "Its own record lists a doubt, and the adatom is only metastable on the surface. A rearranged structure has an adsorption energy of -8.72 eV in r²SCAN+rVV10.", "r²SCAN+rVV10": 0.299, "PBEsol": 0.479, "RPBE": 0.292}, {"member": "Pt", "note": "Its own record lists a doubt, and the adatom is only metastable on the surface. A rearranged structure has an adsorption energy of -7.22 eV in r²SCAN+rVV10.", "r²SCAN+rVV10": 0.075, "PBEsol": 0.085, "RPBE": 0.086}, {"member": "Au", "r²SCAN+rVV10": 0.13, "PBEsol": 0.087, "RPBE": 0.119}], "agreement": {"margin": 0.02, "all methods": {"on_each_member's_sign": {"agree": 13, "disagree": 0}, "on_each_pair's_order": {"agree": 60, "disagree": 7, "too_close_to_tell": 11}}, "PBEsol against r²SCAN+rVV10": {"on_each_member's_sign": {"agree": 13, "disagree": 0}, "on_each_pair's_order": {"agree": 60, "disagree": 4, "too_close_to_tell": 14}, "mean_difference": 0.0829, "mean_absolute_difference_as_percent_of_the_mean_size": 67.2, "mean_absolute_difference_in_changes_between_members_as_percent_of_their_mean_size": 126.4}, "RPBE against r²SCAN+rVV10": {"on_each_member's_sign": {"agree": 13, "disagree": 0}, "on_each_pair's_order": {"agree": 63, "disagree": 6, "too_close_to_tell": 9}, "mean_difference": 0.0485, "mean_absolute_difference_as_percent_of_the_mean_size": 39.7, "mean_absolute_difference_in_changes_between_members_as_percent_of_their_mean_size": 81.5}}}, {"quantity": "adsorption energy, in eV", "methods_and_checks": ["Plane-wave PAW in the DFT code. Sites and paths were searched on a learned potential that was corrected to each member's first method, and were converged in every semilocal one, while any hybrid's values are single points. An adsorption energy is from the clean slab and the free atom, and is negative where the atom binds. Against 26 measured adsorption energies of metal atoms, nearly all on metals, r²SCAN+rVV10's median error is 26% (0.53 eV; always guessing the measured median gives 15%), and it binds too strongly in 21. That misses our mark of 10%."], "members": [{"member": "Al", "r²SCAN+rVV10": -2.931, "PBEsol": -3.027, "RPBE": -2.539}, {"member": "Ti", "r²SCAN+rVV10": -2.945, "PBEsol": -3.716, "RPBE": -3.025}, {"member": "Mn", "r²SCAN+rVV10": -2.168, "PBEsol": -2.572, "RPBE": -1.933}, {"member": "Co", "note": "Its own record lists a doubt, and the adatom is only metastable on the surface. A rearranged structure has an adsorption energy of -4.87 eV in r²SCAN+rVV10.", "r²SCAN+rVV10": -3.23, "PBEsol": -4.636, "RPBE": -3.373}, {"member": "Ni", "r²SCAN+rVV10": -3.947, "PBEsol": -4.768, "RPBE": -3.746}, {"member": "Cu", "r²SCAN+rVV10": -3.141, "PBEsol": -3.227, "RPBE": -2.513}, {"member": "Mo", "note": "Its own record lists a doubt.", "r²SCAN+rVV10": -2.634, "PBEsol": -3.917, "RPBE": -2.909}, {"member": "Ag", "r²SCAN+rVV10": -2.44, "PBEsol": -2.559, "RPBE": -1.823}, {"member": "Ta", "note": "Its own record lists a doubt, and the adatom is only metastable on the surface. A rearranged structure has an adsorption energy of -7.56 eV in r²SCAN+rVV10.", "r²SCAN+rVV10": -4.313, "PBEsol": -5.192, "RPBE": -4.153}, {"member": "W", "r²SCAN+rVV10": -3.8, "PBEsol": -5.012, "RPBE": -3.969}, {"member": "Ir", "note": "Its own record lists a doubt, and the adatom is only metastable on the surface. A rearranged structure has an adsorption energy of -8.72 eV in r²SCAN+rVV10.", "r²SCAN+rVV10": -6.913, "PBEsol": -7.888, "RPBE": -6.452}, {"member": "Pt", "note": "Its own record lists a doubt, and the adatom is only metastable on the surface. A rearranged structure has an adsorption energy of -7.22 eV in r²SCAN+rVV10.", "r²SCAN+rVV10": -6.509, "PBEsol": -6.861, "RPBE": -5.743}, {"member": "Au", "r²SCAN+rVV10": -3.768, "PBEsol": -3.849, "RPBE": -2.964}], "agreement": {"margin": 0.02, "all methods": {"on_each_member's_sign": {"agree": 13, "disagree": 0}, "on_each_pair's_order": {"agree": 67, "disagree": 10, "too_close_to_tell": 1}}, "PBEsol against r²SCAN+rVV10": {"on_each_member's_sign": {"agree": 13, "disagree": 0}, "on_each_pair's_order": {"agree": 69, "disagree": 7, "too_close_to_tell": 2}, "mean_difference": -0.653, "mean_absolute_difference_as_percent_of_the_mean_size": 17.4, "mean_absolute_difference_in_changes_between_members_as_percent_of_their_mean_size": 36.8}, "RPBE against r²SCAN+rVV10": {"on_each_member's_sign": {"agree": 13, "disagree": 0}, "on_each_pair's_order": {"agree": 69, "disagree": 8, "too_close_to_tell": 1}, "mean_difference": 0.277, "mean_absolute_difference_as_percent_of_the_mean_size": 10.1, "mean_absolute_difference_in_changes_between_members_as_percent_of_their_mean_size": 28.1}}}, {"quantity": "barrier for exchange with a surface atom, in eV", "methods_and_checks": ["Plane-wave PAW in the DFT code. Sites and paths were searched on a learned potential that was corrected to each member's first method, and were converged in every semilocal one, while any hybrid's values are single points. In an exchange the adatom takes a surface atom's place, and that atom becomes the adatom. On flat faces, mostly of metals, r²SCAN+rVV10's barriers have a median error of 26% against 87 measurements, which misses our mark of 20%. No strained, capped, alloyed or partly covered metal was among them."], "members": [{"member": "Ti", "r²SCAN+rVV10": 0.73, "PBEsol": 0.421}, {"member": "Co", "note": "Its own record lists a doubt, and the adatom is only metastable on the surface. A rearranged structure has an adsorption energy of -4.87 eV in r²SCAN+rVV10.", "RPBE": 0.004}, {"member": "Ni", "r²SCAN+rVV10": 0.09, "PBEsol": 0.046, "RPBE": 0.075}, {"member": "Cu", "r²SCAN+rVV10": 0.473, "PBEsol": 0.397, "RPBE": 0.374}, {"member": "Mo", "note": "Its own record lists a doubt.", "r²SCAN+rVV10": 0.235, "PBEsol": 0.126, "RPBE": 0.106}, {"member": "Ag", "r²SCAN+rVV10": 0.679, "PBEsol": 0.57, "RPBE": 0.586}, {"member": "Ta", "note": "Its own record lists a doubt, and the adatom is only metastable on the surface. A rearranged structure has an adsorption energy of -7.56 eV in r²SCAN+rVV10.", "r²SCAN+rVV10": 0.204, "PBEsol": 0.116, "RPBE": 0.096}, {"member": "W", "r²SCAN+rVV10": 0.127, "PBEsol": 0.125, "RPBE": 0.107}, {"member": "Ir", "note": "Its own record lists a doubt, and the adatom is only metastable on the surface. A rearranged structure has an adsorption energy of -8.72 eV in r²SCAN+rVV10.", "r²SCAN+rVV10": 0.019, "PBEsol": 0.01}, {"member": "Pt", "note": "Its own record lists a doubt, and the adatom is only metastable on the surface. A rearranged structure has an adsorption energy of -7.22 eV in r²SCAN+rVV10.", "r²SCAN+rVV10": 0.24, "PBEsol": 0.123, "RPBE": 0.212}, {"member": "Au", "r²SCAN+rVV10": 0.538, "PBEsol": 0.458, "RPBE": 0.465}], "agreement": {"margin": 0.02, "all methods": {"on_each_member's_sign": {"agree": 9, "disagree": 0, "too_close_to_tell": 1}, "on_each_pair's_order": {"agree": 37, "disagree": 2, "too_close_to_tell": 6}}, "PBEsol against r²SCAN+rVV10": {"on_each_member's_sign": {"agree": 9, "disagree": 0, "too_close_to_tell": 1}, "on_each_pair's_order": {"agree": 37, "disagree": 2, "too_close_to_tell": 6}, "mean_difference": -0.0943, "mean_absolute_difference_as_percent_of_the_mean_size": 28.3, "mean_absolute_difference_in_changes_between_members_as_percent_of_their_mean_size": 29.5}, "RPBE against r²SCAN+rVV10": {"on_each_member's_sign": {"agree": 8, "disagree": 0}, "on_each_pair's_order": {"agree": 24, "disagree": 0, "too_close_to_tell": 4}, "mean_difference": -0.0706, "mean_absolute_difference_as_percent_of_the_mean_size": 21.8, "mean_absolute_difference_in_changes_between_members_as_percent_of_their_mean_size": 21.0}}}]}